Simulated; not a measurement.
{"formula": "Hf3TeCl7", "space_group": "Cm", "property": "Bader charges", "method": {"name": "r²SCAN+rVV10, with Bader's analysis of the density", "program": "our DFT code", "known_error": "In our tests on over 100 crystals, our DFT code's and VASP's mean charges of an element differed by 0.01 e in the median, and by about 0.3 e at most, in perchlorates, where our DFT code's match a calculation with all the electrons."}, "notes": ["Sites are numbered by element in the order of the structure's list, and are given only where an element's atoms differ by 0.05 e or more.", "A Bader charge is not an oxidation state: in a salt it's usually smaller, and in an alloy it also counts how the atoms share the space.", "Our own script averages the atoms' charges, and gives any maximum of the density on a bond between two like atoms of a non-metal or metalloid to those atoms.", "The values leave out spin–orbit coupling.", "The remaining notes are on the crystal's structure and ground state.", "r²SCAN+rVV10 can choose the wrong magnetic order, or give one to a crystal that really has none."], "caution": "The crystal's structure or ground state is in some doubt; see the notes after the results.", "values": {"mean_charges_e": {"Hf": 1.87, "Te": -0.77, "Cl": -0.69}, "charges_of_unlike_sites_e": {"Hf1": 1.94, "Hf2": 1.83}, "mean_basin_volumes_Å3": {"Hf": 13.8, "Te": 41.7, "Cl": 29.2}}, "structure": {"cell": {"a": 12.601, "b": 7.04, "c": 6.754, "beta": 93.63}, "sites": [["Hf", "2a", 0, 0, 0], ["Hf", "4b", 0.226, 0.2118, 0.0085], ["Te", "2a", 0.1279, 0, 0.6844], ["Cl", "2a", 0.3194, 0, 0.2605], ["Cl", "2a", 0.655, 0, 0.809], ["Cl", "2a", 0.8252, 0, 0.2186], ["Cl", "4b", 0.0716, 0.2595, 0.2201], ["Cl", "4b", 0.3909, 0.2437, 0.8172]], "relaxed_in": "r²SCAN+rVV10", "starting_structure": "a calculated one from the Alexandria database"}, "ground_state": {"method": "r²SCAN+rVV10", "program": "our DFT code", "energy_above_hull_meV_per_atom": 32, "magnetic_order": "antiferromagnetic"}, "notes_on_the_results": {"notes": ["The basins leave out 4% of the cell, where the density is under 0.001 electrons per bohr³.", "The remaining notes are on the crystal's structure and ground state.", "In r²SCAN+rVV10, a gap as narrow as this crystal's is often half the real one, or less."]}, "run_times": {"this_property": ["Our DFT code, r²SCAN+rVV10 single point with Bader charges (22 atoms, 72 k-points, spin-polarised): 89 s on 16 vCPUs (AMD EPYC)."]}}